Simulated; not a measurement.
{"formula": "SrGeF6", "space_group": "R-3", "property": "lattice thermal conductivity", "of": {"temperature_K": 300}, "method": {"name": "the phonons' Boltzmann equation by relaxation times, with three-phonon and isotope scattering, and wave-like tunnelling between branches, on forces from r²SCAN", "program": "The DFT code and phono3py 4.13, with our own scripts for the force constants", "known_error": "In our tests near 300 K, some in PBEsol, crystals that were too anharmonic for this method or had imaginary modes came out at 0.3 to 4 times the measured value."}, "notes": ["The crystal is taken as perfectly ordered, and any mixing of its elements on one kind of site, as in a solid solution, would usually lower the conductivity, and greatly if their masses differ widely.", "Wavevectors q are in the reciprocal axes of the conventional cell.", "The remaining notes are on the crystal's structure and ground state.", "The gap of a halide in r²SCAN is typically 25 to 35% too narrow, by our tests."], "caution": "Some of these results are doubtful; see the notes after them.", "structure": {"cell": {"a": 5.307, "c": 14.743}, "sites": [["Sr", "3a", 0, 0, 0], ["Ge", "3b", 0, 0, 0.5], ["F", "18f", -0.0139, 0.2689, 0.571]], "relaxed_in": "r²SCAN", "starting_structure": "a calculated one, made by putting other elements into a structure from the Materials Project or the Crystallography Open Database and relaxing it with the learned potential PET-OMat"}, "values": {"conductivity_W_per_m_K": null}, "ground_state": {"method": "r²SCAN", "program": "dft", "energy_above_hull_meV_per_atom": 23, "magnetic_order": "none"}, "notes_on_the_results": {"notes": ["The conductivity isn't settled, since the fitted force constants give imaginary phonons, among them one of 12i cm⁻¹ at q = (5/11, 2/11, 0) (in the Brillouin zone of R-3), with 70% of its kinetic energy on F and 26% on Sr, so the crystal may be unstable at 0 K in this method, though the error from the fit or the k-points can be as large in a soft mode.", "With the imaginary modes simply left out, phono3py gives 1.1 W/(m K) at 300 K, as a mean over directions. That is by relaxation times and tunnelling, and without four-phonon scattering. It may be far off, and counts as no value. In our test in DFT, five real crystals with modes of up to 110i cm⁻¹ came out at 0.3 to 1.9 times their measured conductivities.", "In its harmonic spectrum, by frozen waves, a mode at Γ or on the zone's boundary is too soft, beside the calculation's noise, to be sure of its frequency or that it's real.", "The remaining notes are on the crystal's structure and ground state.", "The crystal lies 23 meV per atom above another structure of this formula, one built by analogy with a form of BaGeF₆, in space group R-3m."]}, "run_times": {"this_property": ["Drawing of randomly displaced supercells: 2 s on 4 vCPUs (AMD EPYC).", "r²SCAN single point, 172 runs: from 7 s (24 atoms, 9 k-points) to 26 s (40 atoms, 9 k-points) on 4 vCPUs (AMD EPYC), summing to 44 min.", "r²SCAN single point, 2 runs (40 atoms, 12 k-points): 9 to 12 s each on 16 vCPUs (AMD EPYC).", "r²SCAN DFPT permittivity and Born charges with their ground state (8 atoms, 98 k-points, further k-points of its own for the field's response): 7 s on 16 vCPUs (AMD EPYC).", "phono3py, harmonic phonons, after a fit of force constants to given forces (8 atoms, 1,089 q-points): 45 s on 16 vCPUs (AMD EPYC).", "phono3py, phonon Boltzmann transport by relaxation times with three-phonon scattering, after a fit of force constants to given forces (8 atoms, 1,089 q-points): 2.8 min on 16 vCPUs (AMD EPYC).", "Together these used 4.0 vCPU-hours."]}}